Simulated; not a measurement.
{"formula": "K4BaSi3O9", "space_group": "Ama2", "property": "surface energy and band edges", "of": {"face": "(0 1 1)", "terminations": ["O, with KBa2 at 1.07 Å beneath it as cut", "2 O, with 2 K at 0.75 Å beneath it as cut"]}, "method": {"name": "r²SCAN on a slab", "program": "dft"}, "notes": ["The cut isn't flat, but goes round some atoms.", "The cut breaks 17.4 K–O (2.63 to 3.51 Å) and 8.7 Ba–O (2.68 to 3.14 Å) bonds per nm², for the two new faces together.", "The slab's two sides differ, so its energy and stress are their means, and any pair of numbers is in the order of the terminations.", "The slab is bare and stoichiometric. A learned potential (PET-OMat) chose its cut.", "The remaining notes are on the crystal's structure and ground state.", "The gap in r²SCAN is typically 20 to 30% too narrow, by our tests."], "caution": "Some of these results are doubtful; see the notes after them.", "structure": {"cell": {"a": 11.141, "b": 8.117, "c": 11.974}, "sites": [["K", "4a", 0, 0, 0], ["K", "4a", 0, 0, 0.4725], ["K", "4b", 0.25, 0.0496, 0.6876], ["K", "4b", 0.25, 0.2422, 0.9696], ["Ba", "4b", 0.25, 0.0033, 0.2255], ["Si", "4b", 0.25, 0.2725, 0.4274], ["Si", "8c", 0.0266, 0.3028, 0.246], ["O", "4a", 0, 0, 0.7172], ["O", "4b", 0.25, 0.0814, 0.4619], ["O", "4b", 0.25, 0.4079, 0.5235], ["O", "8c", 0.0856, 0.2248, 0.1362], ["O", "8c", 0.0923, 0.2782, 0.7971], ["O", "8c", 0.132, 0.3065, 0.3452]], "relaxed_in": "r²SCAN", "starting_structure": "a calculated one from the Materials Project", "slab": {"atoms": 102, "thickness_A": 20.2, "surface_cell": {"a": 7.23, "b": 11.14, "gamma": 90.0}}}, "values": {"mean_surface_energy_J_per_m2": null, "ionisation_energy_eV": null, "electron_affinity_eV": null}, "ground_state": {"method": "r²SCAN", "program": "dft", "energy_above_hull_meV_per_atom": 0, "magnetic_order": "none"}, "notes_on_the_results": {"notes": ["Those differ slightly, which adds to the error of any difference between the runs, and can by itself fail a check.", "As cut, the slab has an electric field inside, from a polar cut or from charge that passes between its sides, and it wasn't relaxed. Another termination of this face needn't have one. Such a field tilts a slab's levels, and makes its energy depend on its thickness. So its figures are unreliable, and none is given as a value."], "on_the_method": {"known_error": "None applies, since it gives no value."}}, "run_times": {"this_property": ["The learned potential PET-OMat, first guess at the structure, which DFT may not use (34 atoms): 11 s on 4 vCPUs (AMD EPYC).", "The learned potential PET-OMat, screening and relaxations of candidate slabs, 6 runs: from 1.7 min (at most 128 atoms, 1 face) to 11 min (at most 128 atoms, 10 faces) on 16 vCPUs, summing to 28 min.", "r²SCAN single point, 15 runs: from 32 s (68 atoms, 9 k-points, cell with vacuum) to 11 min (102 atoms, 35 k-points, cell with vacuum) on 16 vCPUs, summing to 54 min.", "r²SCAN single point, 5 runs (34 atoms): from 52 s (3×3×3 k-mesh) to 85 s (30 k-points) on 4 vCPUs (Intel Xeon), summing to 5.3 min.", "r²SCAN relaxation in a fixed cell, 2 runs (9 k-points, cell with vacuum): 44 s (34 atoms, 9 steps) and 2.2 min (68 atoms, 10 steps) on 16 vCPUs (Intel Xeon).", "r²SCAN single point with band energies (68 atoms, 9 k-points, bands at 20 k-points, cell with vacuum): 90 s on 16 vCPUs (Intel Xeon).", "r²SCAN single point with band energies, 2 runs (34 atoms, bands at 1 k-point): 44 s (16 k-points) and 49 s (18 k-points) on 4 vCPUs (Intel Xeon).", "r²SCAN single point, 2 runs (102 atoms, cell with vacuum): 2.7 min (6 k-points) and 21 min (40 k-points) on 16 vCPUs.", "HSE06 single point with band energies (34 atoms, 16 k-points, bands at 1 k-point): 55 s on 16 vCPUs (Intel Xeon).", "Together these used 30 vCPU-hours.", "These runs were for 6 cuts of its faces together."]}}